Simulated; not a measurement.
{"formula": "AlF3", "space_group": "R-3c", "property": "a dopant's or impurity's charge states, levels and formation energy", "of": {"defect": "Y on Al's site"}, "series": ["Guests on Al's site in AlF3 (R-3c)", "Y on Al's site in different crystals"], "results": {"r²SCAN": {"method": {"name": "r²SCAN supercell at one k-point, searched from several starting structures in PBEsol, corrected for its size, and set against HSE06's band edges, with the energies of the states that are stable or nearly so from a larger supercell of 152 atoms", "program": "VASP 6.6.1 for the supercells and the alignment of the band edges, and our DFT code for the host's permittivities, gap in HSE06 and competing phases, with our own scripts for the search, the relaxations and the size correction", "known_error": "As it's run here, against 16 measured levels of s and p elements on a site (12 in Si or Ge), this method was 0.09 eV off on average, or 7% of the gap (34% at worst), where guessing mid-gap is 31% off. That passed our mark. It gave no value for 2 more. The tests of the method as it's run here weren't blind: the calculation, and our rules for which values count, were refined after results on those cases had been seen, though nothing was fitted to them. Localised holes have come out as much as 0.8 eV too deep, which for Zn in Ga₂O₃ was 108% of the measured depth. Formation energies were checked only for 8 interstitial 3d metals in Si, and were 0.43 eV (16%) from measured ones on average, and mostly too low.", "formation_energies": "They are VASP's, all lowered by 0.14 eV, which is our DFT code's difference from it on single points at a charge of 0, each with its own elements. That is because VASP's PAW files here are lighter."}, "values": {"host_band_gap_in_HSE06_eV": 10.52, "stable_charges": [1, 0], "transition_levels": [{"charges": "+1/0", "rests_on": "the carrier's orbital in the distorted cell without it, which avoids self-interaction", "above_valence_band_eV": 1.92, "below_conduction_band_eV": 8.6, "kind": "hole localised at the defect"}], "formation_energy_with_fermi_level_at_valence_band_top_eV": {"+1": -0.34, "0": 1.57}, "formation_energy_with_fermi_level_in_mid_gap_eV": 1.57, "growth_for_these_energies": {"favours_the_defect": "most", "chemical_potentials_from_elements_at_0_K_eV": {"Y": -2.47, "Al": 0.0}, "in_equilibrium_with": ["solid YF₃ from the Materials Project"]}, "unpaired_electrons": {"+1": 1, "0": 0}, "capture_of_a_carrier": {"charge_before": 1, "captures": "electron", "zero_phonon_line_eV": 8.6, "relaxation_energy_eV": 2.54, "mean_phonon_energy_meV": 62, "huang_rhys_factor": 40.8, "classical_barrier_to_nonradiative_capture_eV": 3.61, "emission_peak_if_radiative_eV": 6.06, "emission_width_at_300_K_eV": 1.02}}, "bader_charges": {"method": "Bader's partition of r²SCAN's density in our DFT code, on VASP's structures and spins, in units of e. They are usually much smaller than formal charges.", "by_the_cell's_charge": {"0": {"guest": 2.42, "atom_that_it_replaces": 2.66, "nearest_neighbours": [{"element": "F", "count": 6, "mean_charge": -0.84, "in_the_perfect_crystal": -0.89}]}}}, "second_code": {"method": "Our DFT code repeated the stable states in r²SCAN as single points on VASP's structures and spins, with its own PAW files and its own energies of the elements. It then searched each for a lower electronic state, with the spin free and the atoms held. The structures, the band edges, any change in a larger supercell and any hydrogen-like estimate are taken from the first calculation, so those aren't checked. For a localised carrier only the closed shell at its structure was repeated, since its energy is taken from that.", "levels_above_valence_band": {"(+1/0)": {"VASP_eV": 1.92, "dft_eV": 1.93, "difference_as_percent_of_the_gap": 0.1}}, "formation_energy_from_the_elements_in_mid_gap": {"VASP_eV": -0.76, "dft_eV": -0.9, "difference_as_percent": -17.9}, "search_by_charge": {"0": "It found no state more than 0.05 eV lower."}}}, "HSE06": {"method": {"name": "HSE06 supercell at one k-point, with the atoms relaxed from where r²SCAN left them after a search in PBEsol, and also from where the other hybrid did, and corrected for its size, with r²SCAN's changes of energy in a larger supercell of 152 atoms", "program": "Our DFT code, after the semilocal runs in VASP 6.6.1, with our own scripts for the search, the relaxations and the size correction", "known_error": "As it's run here, against 18 measured levels of s and p elements on a site (13 in Si or Ge), this method was 0.08 eV off on average, or 9% of the gap (36% at worst), and mostly too high, where guessing mid-gap is 32% off. That passed our mark. The tests of the method as it's run here weren't blind: the calculation, and our rules for which values count, were refined after results on those cases had been seen, though nothing was fitted to them. It usually binds a localised hole less deeply than the study in r²SCAN does."}, "values": {"host_band_gap_eV": 10.54, "stable_charges": [1, 0], "transition_levels": [{"charges": "+1/0", "above_valence_band_eV": 0.17, "below_conduction_band_eV": 10.38}], "capture_of_a_carrier": {"charge_before": 1, "captures": "electron", "zero_phonon_line_eV": 10.38, "relaxation_energy_eV": 2.69, "mean_phonon_energy_meV": 66, "huang_rhys_factor": 41.0, "classical_barrier_to_nonradiative_capture_eV": 5.5, "emission_peak_if_radiative_eV": 7.69, "emission_width_at_300_K_eV": 1.07}}}, "DD-RSH-CAM": {"method": {"name": "DD-RSH-CAM supercell at one k-point, with the atoms relaxed from where r²SCAN left them after a search in PBEsol, and also from where the other hybrid did, and corrected for its size, with r²SCAN's changes of energy in a larger supercell of 152 atoms", "program": "Our DFT code, after the semilocal runs in VASP 6.6.1, with our own scripts for the search, the relaxations and the size correction", "known_error": "As it's run here, against 16 measured levels of s and p elements on a site (13 in Si or Ge), this method was 0.10 eV off on average, or 10% of the gap (42% at worst), and mostly too high, where guessing mid-gap is 31% off. That passed our mark. It gave no value for 2 more. The tests of the method as it's run here weren't blind: the calculation, and our rules for which values count, were refined after results on those cases had been seen, though nothing was fitted to them. Localised holes have come out over 1 eV too deep, which for Li in MgO is over 150% of the measured depth."}, "values": {"host_band_gap_eV": 15.53, "stable_charges": [1, 0], "transition_levels": [{"charges": "+1/0", "above_valence_band_eV": 3.36, "below_conduction_band_eV": 12.16}], "capture_of_a_carrier": {"charge_before": 1, "captures": "electron", "zero_phonon_line_eV": 12.16, "relaxation_energy_eV": 2.78, "mean_phonon_energy_meV": 57, "huang_rhys_factor": 49.0, "classical_barrier_to_nonradiative_capture_eV": 7.92, "emission_peak_if_radiative_eV": 9.38, "emission_width_at_300_K_eV": 1.05}}}}, "agreement": "The functionals r²SCAN, HSE06 and DD-RSH-CAM agree that this defect can turn positive (a donor level), and that it is stable at a charge of +1 and 0. A level counts here however deep it is, and needn't dope the crystal. The one level that can be compared is (+1/0): r²SCAN, HSE06 and DD-RSH-CAM put it 18%, 2% and 22% of the way up their gaps, and differ by 20% of the gap. These results aren't independent: the hybrids start from r²SCAN's structures and spins, or from each other's, and try no other charge, and r²SCAN takes HSE06's band edges.", "formation_energy_from_the_elements_in_mid_gap": {"about": "The guest comes from its element at 0 K, and any atom that it replaces returns to its own, so no compound limits their chemical potentials. The Fermi level is in the middle of HSE06's gap, and each method has its own lowest charge there. The elements have r²SCAN's structures and magnetic orders in each method, but for weak moments and moves worth under 0.05 eV, and any change that r²SCAN found in a larger supercell is added in each. Unless it's noted otherwise, the r²SCAN and rev-vdW-DF2 values are VASP's, shifted by our DFT code's difference from it on single points in r²SCAN. The HSE06 value comes from the same code and supercells as its levels, with no dispersion forces. The rev-vdW-DF2 value comes from single points in VASP on r²SCAN's structures and spins, at each charge within 0.5 eV of the lowest in r²SCAN. HSE06's and rev-vdW-DF2's formation energies haven't been checked against measurements. HSE06's value rests on elemental Y, and a hybrid is poorly suited to a metal with partly filled d bands.", "r²SCAN": {"program": "VASP, shifted towards our DFT code", "charge": 0, "energy_eV": -0.9}, "HSE06": {"program": "our DFT code", "charge": 0, "energy_eV": -0.94, "by_charge_with_fermi_level_at_valence_band_top_eV": {"+1": -1.11, "0": -0.94}}, "rev-vdW-DF2": {"program": "VASP, shifted towards our DFT code", "charge": 0, "energy_eV": -1.04}, "agreement": {"on_the_sign": "they agree", "spread_eV": 0.14, "spread_as_percent_of_the_mean_size": 15}}, "explaining_quantities": {"about": "These are for the first supercell, and the charges that came out stable, except those whose energy is only an estimate. Each functional relaxes from the last one's structure, and stops once it's predicted to gain under 8 meV more (16 in r²SCAN, after its first step), so distances may be a few hundredths of an Å off its own minimum, or still the last one's. One k-point can split bonds that should be equal, by as much as 6% for a soft centre in a narrow gap, and so a splitting of that size doesn't show a real distortion. A guest's move off its site may be false too. Orbitals are Kohn–Sham ones at the supercell's one k-point, which misses the band edges, and count from that functional's own valence-band top with no correction for the cell's charge, so they aren't transition levels. The nearest atoms needn't all be bonded.", "host_band_edges_on_r²SCAN's_structure_with_the_mean_potentials_aligned": {"r²SCAN": {"valence_band_top_eV": 0.0, "conduction_band_bottom_eV": 9.08}, "HSE06": {"valence_band_top_eV": -1.18, "conduction_band_bottom_eV": 9.34}}, "host_static_permittivity_in_r²SCAN_principal_values": [4.7, 4.7, 5.0], "r²SCAN": {"moments_and_shares": "within VASP's atomic spheres", "nearest_atoms_of_the_replaced_atom_Å": {"F": [1.8, 1.8, 1.8, 1.8, 1.8, 1.8]}, "by_charge": {"+1": {"nearest_atoms_Å": {"F": [2.09, 2.1, 2.1, 2.11, 2.11, 2.26]}, "guest_off_its_site_Å": 0.08, "largest_move_of_a_host_atom_Å": 0.6, "percent_of_the_trapped_carrier_on_the_guest": 2}, "0": {"nearest_atoms_Å": {"F": [2.11, 2.11, 2.11, 2.11, 2.11, 2.11]}, "guest_off_its_site_Å": 0.0, "largest_move_of_a_host_atom_Å": 0.36, "the_cell's_moment_μB": 0, "highest_filled_orbital": {"eV": 0.11, "percent_on_the_guest": 0}, "lowest_empty_orbital": {"eV": 9.8, "percent_on_the_guest": 14}}}}, "HSE06": {"moments_and_shares": "Hirshfeld's and Voronoi's, in our DFT code", "nearest_atoms_of_the_replaced_atom_Å": {"F": [1.8, 1.8, 1.8, 1.8, 1.8, 1.8]}, "by_charge": {"+1": {"nearest_atoms_Å": {"F": [2.07, 2.09, 2.1, 2.1, 2.11, 2.31]}, "guest_off_its_site_Å": 0.07, "largest_move_of_a_host_atom_Å": 0.65, "the_cell's_moment_μB": 1, "moment_on_the_guest_μB": 0.01, "highest_filled_orbital": {"eV": 0.22, "percent_on_the_guest": 0}, "lowest_empty_orbital": {"eV": 2.08, "percent_on_the_guest": 1}}, "0": {"nearest_atoms_Å": {"F": [2.09, 2.09, 2.1, 2.1, 2.1, 2.1]}, "guest_off_its_site_Å": 0.0, "largest_move_of_a_host_atom_Å": 0.35, "the_cell's_moment_μB": 0, "highest_filled_orbital": {"eV": 0.11, "percent_on_the_guest": 0}, "lowest_empty_orbital": {"eV": 11.28, "percent_on_the_guest": 1}}}}, "DD-RSH-CAM": {"moments_and_shares": "Hirshfeld's and Voronoi's, in our DFT code", "nearest_atoms_of_the_replaced_atom_Å": {"F": [1.77, 1.77, 1.77, 1.77, 1.77, 1.77]}, "by_charge": {"+1": {"nearest_atoms_Å": {"F": [2.07, 2.09, 2.09, 2.1, 2.12, 2.18]}, "guest_off_its_site_Å": 0.11, "largest_move_of_a_host_atom_Å": 0.6, "the_cell's_moment_μB": 1, "moment_on_the_guest_μB": 0.0, "highest_filled_orbital": {"eV": 0.21, "percent_on_the_guest": 0}, "lowest_empty_orbital": {"eV": 8.33, "percent_on_the_guest": 0}}, "0": {"nearest_atoms_Å": {"F": [2.08, 2.08, 2.08, 2.09, 2.09, 2.09]}, "guest_off_its_site_Å": 0.01, "largest_move_of_a_host_atom_Å": 0.41, "the_cell's_moment_μB": 0, "highest_filled_orbital": {"eV": 0.09, "percent_on_the_guest": 0}, "lowest_empty_orbital": {"eV": 16.24, "percent_on_the_guest": 1}}}}}, "structure": {"host": {"relaxed_in": "r²SCAN", "relaxed_by": "our DFT code", "cell": {"a": 4.884, "c": 12.484}, "sites": [["Al", "6b", 0, 0, 0], ["F", "18e", 0.4135, 0, 0.25]], "starting_structure": "a measured one from the Crystallography Open Database"}, "defect_in_r²SCAN": {"supercell_vectors_Å": [[-4.884, -8.459, 0.0], [-9.768, 0.0, 0.0], [-4.884, -2.82, -8.323]], "the_16_nearest_atoms_from_the_guest_by_charge_Å": {"+1": [["F", -1.69, -0.19, 1.22], ["F", -1.02, 1.44, -1.14], ["F", 1.74, 0.21, -1.16], ["F", 0.69, 1.57, 1.22], ["F", 1.08, -1.29, 1.28], ["F", -0.76, -1.61, -1.39], ["F", 1.5, -2.99, -0.83], ["F", -3.37, 0.43, -0.93], ["F", -1.97, -2.74, 1.02], ["F", -1.39, 3.1, 1.02], ["Al", 0.22, -2.98, -1.99], ["Al", -2.49, 1.55, -2.07], ["Al", -2.49, -1.42, 2.18], ["F", 2.07, 2.79, -0.95], ["F", 3.43, -0.32, 1.07], ["Al", 2.56, 1.46, -2.1]], "0": [["F", 1.73, 0.2, -1.19], ["F", -0.7, -1.6, -1.19], ["F", -1.73, -0.19, 1.19], ["F", 0.7, 1.59, 1.2], ["F", -1.03, 1.4, -1.19], ["F", 1.03, -1.4, 1.19], ["F", 2.01, 2.76, -0.99], ["F", -2.01, -2.76, 0.99], ["F", 1.39, -3.12, -0.99], ["F", -1.39, 3.12, 1.0], ["F", -3.4, 0.36, -1.0], ["F", 3.4, -0.36, 1.0], ["Al", 2.52, 1.44, -2.13], ["Al", -2.52, -1.44, 2.14], ["Al", -0.02, -2.9, -2.14], ["Al", -2.5, 1.47, -2.14]]}}}, "notes": {"on all the methods": ["Charges from +2 to −2 were calculated, in a supercell of 64 atoms whose images lie 9.8 Å apart. There, at one mean-value k-point, away from Γ, VASP relaxed 21 defect structures with PBEsol, and then, with r²SCAN, the best at each charge that the defect held. A relaxation stops, often at its first step in the second functional, once it is predicted to gain under 4 meV more in the first or 8 meV in the second (16 after its first step), and that gain is counted. One that runs out of steps may have up to 50 meV left. The size correction (after Kumagai and Oba) uses a static permittivity of 4.7 to 5.0 by axis. Of the structures in PBEsol, 4 began from random distortions, at a charge of 0. Where PBEsol left other forms near the best there, the lowest few were relaxed in r²SCAN too. That stage found no clearly lower state that is counted.", "An electron that might trap itself beside it wasn't sought.", "Only the nearest neighbours are listed, so longer bonds may be left out.", "Every value leaves out spin–orbit coupling, which in r²SCAN hardly changes the host's gap.", "The host was relaxed with its symmetry kept. On a coarser k-mesh that both codes took, VASP's gap with the supercell's PAW files differs from our DFT code's in HSE06 by −0.041 eV (−0.4%), and in DD-RSH-CAM by −0.172 eV (−1.1%). The conduction-band bottom is set by our DFT code's gap, so depths below it from VASP's cells would change by as much against VASP's own.", "DD-RSH-CAM's share of exact exchange comes from the electronic permittivity in r²SCAN, and wasn't made self-consistent. Fitted to the screening in the random-phase approximation on r²SCAN's bands, its inverse range is 1.55 Å⁻¹.", "The search can still miss a lower structure. In 91 settled defects of a random sample, twelve further random starting structures at each charge that they held lowered the least energy at some Fermi level by over 0.1 eV in 11, in r²SCAN's first supercell. The median of those falls was 0.4 eV (17% of the gap), and the largest 1.9 eV. Counting unstable charges too, 27 of 424 states fell by over 0.1 eV. This record's values include no such further random structures.", "To scale any error here, 0.1 eV is 0.95% of this crystal's gap in HSE06. The tests and other runs of ours that the methods' notes cite mostly used earlier builds of the programs."], "on r²SCAN": ["Aligned by the mean electrostatic potential, HSE06's valence-band top lies 1.18 eV below r²SCAN's, and its conduction-band bottom 0.26 eV above r²SCAN's, whose gap is 9.08 eV with the supercell's settings. Unless it is said below, a deep level stays put while those edges move, so its depth changes by that edge's shift.", "With r²SCAN, VASP also relaxed the states that are stable or nearly so in a larger supercell, of 152 atoms whose images lie 12.5 Å apart, and corrected them likewise. That changed their energies by +0.07 eV at +1 with the hole trapped, +0.06 eV at +1 with the hole trapped in another way and −0.05 eV at 0. The results include those changes, while the structures are the first cell's. Any other charge takes the change of the nearest one that was repeated without a trapped carrier. Counting from the valence-band top, the first cell alone gave (+1/0) at 2.04 eV. A still larger cell might move (+1/0) by up to as much again, either way.", "At the level (+1/0) the hole is localised on a single F (one with 2 Al neighbours). Its energy is taken from the orbital that it empties, in the distorted cell with that orbital filled, since r²SCAN would spread it out, and moves with the valence-band top from r²SCAN to HSE06.", "At a charge of 0, it has 6 F at 2.11 Å, where Al had 6 F at 1.80 Å. At a charge of +1 the defect has the localised hole. 75% of its orbital is on one F, with 18% on another F nearby. The first F's 2 bonds to Al, of 1.81 Å, lengthen by between 0.20 and 0.25 Å.", "At a charge of +1 the defect can capture an electron from the conduction-band bottom, which frees 8.60 eV. The atoms then move, by 3.0 amu^½ Å in mass-weighted distance, and give 2.54 eV to phonons, so the emission peaks at 6.06 eV. That relaxation includes its change of +0.06 eV from the first supercell to the larger one in r²SCAN, since that cell changed the two charges' energies unequally. Of the first supercell's 2.48 eV, 0.63 eV is the correction for the cell's size, mostly for the ions' polarisation beyond it. The motion and its forces are only those within the cell. By the forces that set off that motion, the phonons' mean energy is 62 meV, and so the Huang–Rhys factor is 41. That makes the band 0.94 eV wide at half its height in the cold, and 1.02 eV at 300 K. The two states' parabolas cross 3.6 eV up, which is the classical barrier to capture without light. Any error in HSE06's gap passes into these energies. Stiff modes rule the phonons' mean energy, so the Huang–Rhys factor is a lower bound. In our tests of an earlier version of this method in GaN, emission peaks were 0.15 to 0.9 eV too low, or 4 to 26% of its gap.", "By this method a hole also traps itself in the perfect crystal, by 1.62 eV, so no more than the rest of its depth binds it to the defect.", "F₂ is taken as no richer than at 1000 K and 1 bar, and all else is at 0 K. With the Fermi level less than 0.34 eV above the valence-band top its energy is below zero, so it would form until it had pushed the Fermi level back.", "The supercell's shape and volume were held, and the strain around this Y reaches its images, so the formation energies may be too high or too low.", "Where Y has a partly filled d shell, its levels are less sure, since r²SCAN misplaces such a shell. HSE06 often makes so wide a gap too narrow, by a few tenths of an eV or, in the widest, by over 2 eV, so levels may lie further from one edge or both than is given, and one just inside the true gap may be missed. The edges' error also passes into the formation energies of charged states, and of those with a shallow or localised carrier.", "The chemical potentials rest on energies at 0 K in r²SCAN, by our DFT code, of the elements, the host and any competing phases, each relaxed within its symmetry and searched for lower magnetic states in small cells. Those phases were picked from lists of known and predicted crystals by earlier calculations and learned potentials' estimates, so one may have been missed. Unmeasured cells that seem to be only the host with a little of the guest weren't counted.", "The formation energy depends only on the difference between the two chemical potentials, and other pairs may give the same."], "on HSE06": ["Our DFT code then relaxed the perfect cell and three of the defect's structures in HSE06, on the same lattice. The perfect cell's atoms moved by up to 0.01 Å, which gained 0.02 eV, and the defect's structures were given the same moves beforehand. The valence-band top and the gap of 10.54 eV are HSE06's by our DFT code for the crystal's own cell, whose atoms were relaxed likewise, but on a k-mesh and with its symmetry kept. That widened the gap by 0.03 eV.", "At each structure's end our DFT code searched for a lower electronic state, with the net spin free. The atoms were held in that search, so it can miss a state that is lower only once they have moved. For the states that count it found none more than 0.03 eV lower.", "At a charge of +1 the defect was also relaxed from the structure and spin that it has in DD-RSH-CAM, which gave no clearly lower state that it holds tightly.", "With r²SCAN, VASP also relaxed the states that are stable or nearly so in a larger supercell, of 152 atoms whose images lie 12.5 Å apart, and corrected them likewise. That changed their energies by +0.07 eV at +1 and −0.05 eV at 0. HSE06 wasn't run in that cell, and its energies at those charges are given the same changes. A still larger cell might move a level by up to as much again, either way. Any other charge takes the change of the nearest one that was repeated without a trapped carrier. Where its own hole is spread and not trapped, that state takes the change of the one without it.", "As the Fermi level rises through the gap, the defect's charge goes from +1 to 0. (+1/0) lies 0.17 eV above the valence-band top and 10.38 eV below the conduction-band bottom. No negative state was found to be stable in the gap.", "Counting from the valence-band top, the study from r²SCAN's energies, in HSE06's gap of 10.52 eV on r²SCAN's structure, has (+1/0) at 1.92 eV. That study's energy at a charge of +1 isn't plain r²SCAN's, whose self-interaction tends to spread a carrier. The trapped hole's energy is taken from its orbital, as calculated in the same structure without that carrier.", "At a charge of 0, it has 6 F at 2.10 Å, where Al had 6 F at 1.80 Å. At a charge of +1, with one unpaired electron and 93% of the atoms' spin on two F, it has 6 F at 2.07 to 2.31 Å, where Al had 6 F at 1.80 Å.", "The defect's own relaxation in HSE06 gained 0.04 eV at +1 and 0.01 eV at 0. With self-interaction taken out, the study in r²SCAN traps a hole 1.92 eV from the valence-band top, at a charge of +1. Methods can differ by half an eV or more on such a carrier, even on one structure.", "At a charge of +1 the defect can capture an electron from the conduction-band bottom, which frees 10.38 eV. The atoms then move, by 3.1 amu^½ Å in mass-weighted distance, and give 2.69 eV to phonons, so the emission peaks at 7.69 eV. That relaxation includes its change of +0.06 eV from the first supercell to the larger one in r²SCAN, since that cell changed the two charges' energies unequally. Of the first supercell's 2.63 eV, 0.51 eV is the correction for the cell's size, mostly for the ions' polarisation beyond it. The motion and its forces are only those within the cell. By the forces that set off that motion, the phonons' mean energy is 66 meV, and so the Huang–Rhys factor is 41. That makes the band 0.99 eV wide at half its height in the cold, and 1.07 eV at 300 K. The two states' parabolas cross 5.5 eV up, which is the classical barrier to capture without light. Any error in HSE06's gap passes into these energies. Stiff modes rule the phonons' mean energy, so the Huang–Rhys factor is a lower bound. This hybrid's light, as it's calculated here, wasn't checked against measurement.", "HSE06 often makes so wide a gap too narrow, by a few tenths of an eV or, in the widest, by over 2 eV, so levels may lie further from one edge or both than is given, and one just inside the true gap may be missed.", "The search can miss holes that are trapped on separate anions, and the hybrid was given a further start for them only where its notes say so, on one choice of atoms. So a state with several holes may lie lower than any here, by some tenths of an eV or more, which would move or add levels on the valence band's side."], "on DD-RSH-CAM": ["Our DFT code then relaxed the perfect cell and three of the defect's structures in DD-RSH-CAM, on the same lattice. The perfect cell's atoms moved by up to 0.14 Å, which gained 0.98 eV, and the defect's structures were given the same moves beforehand. The valence-band top and the gap of 15.53 eV are DD-RSH-CAM's by our DFT code for the crystal's own cell, whose atoms were relaxed likewise, but on a k-mesh and with its symmetry kept. That widened the gap by 0.12 eV. DD-RSH-CAM's share of exact exchange falls from 100% at short range to 51% at long range, which is the inverse of the crystal's electronic permittivity, and is half way between at 0.3 Å.", "At each structure's end our DFT code searched for a lower electronic state, with the net spin free. The atoms were held in that search, so it can miss a state that is lower only once they have moved. For the states that count it found none more than 0.03 eV lower.", "At a charge of +1 the defect was also relaxed from the structure and spin that it has in HSE06, which gave no clearly lower state that it holds tightly.", "With r²SCAN, VASP also relaxed the states that are stable or nearly so in a larger supercell, of 152 atoms whose images lie 12.5 Å apart, and corrected them likewise. That changed their energies by +0.07 eV at +1 and −0.05 eV at 0. DD-RSH-CAM wasn't run in that cell, and its energies at those charges are given the same changes. A still larger cell might move a level by up to as much again, either way. Any other charge takes the change of the nearest one that was repeated without a trapped carrier. Where its own hole is spread and not trapped, that state takes the change of the one without it.", "As the Fermi level rises through the gap, the defect's charge goes from +1 to 0. (+1/0) lies 3.36 eV above the valence-band top and 12.16 eV below the conduction-band bottom. No negative state was found to be stable in the gap.", "Counting from the valence-band top, the study from r²SCAN's energies, in HSE06's gap of 10.5 eV, has (+1/0) at 1.92 eV. That puts (+1/0) 8.60 eV below HSE06's conduction-band bottom. That study's energy at a charge of +1 isn't plain r²SCAN's, whose self-interaction tends to spread a carrier. The trapped hole's energy is taken from its orbital, as calculated in the same structure without that carrier.", "At a charge of 0, it has 6 F at 2.09 Å, where Al had 6 F at 1.77 Å. At a charge of +1, with one unpaired electron and 91% of the atoms' spin on one F, it has 6 F at 2.07 to 2.18 Å, where Al had 6 F at 1.77 Å.", "The defect's own relaxation in DD-RSH-CAM gained 0.25 eV at +1 and 0.11 eV at 0. With self-interaction taken out, the study in r²SCAN traps a hole 1.92 eV from the valence-band top, at a charge of +1. Methods can differ by half an eV or more on such a carrier, even on one structure.", "At a charge of +1 the defect can capture an electron from the conduction-band bottom, which frees 12.16 eV. The atoms then move, by 3.7 amu^½ Å in mass-weighted distance, and give 2.78 eV to phonons, so the emission peaks at 9.38 eV. That relaxation includes its change of +0.06 eV from the first supercell to the larger one in r²SCAN, since that cell changed the two charges' energies unequally. Of the first supercell's 2.72 eV, 0.50 eV is the correction for the cell's size, mostly for the ions' polarisation beyond it. The motion and its forces are only those within the cell. By the forces that set off that motion, the phonons' mean energy is 57 meV, and so the Huang–Rhys factor is 49. That makes the band 0.93 eV wide at half its height in the cold, and 1.05 eV at 300 K. The two states' parabolas cross 7.9 eV up, which is the classical barrier to capture without light. Any error in DD-RSH-CAM's gap passes into these energies. Stiff modes rule the phonons' mean energy, so the Huang–Rhys factor is a lower bound. This hybrid's light, as it's calculated here, wasn't checked against measurement.", "In our tests on seven alkali halides, DD-RSH-CAM's gap was within 0.45 eV of the measured one in five, and 0.8 and 1.3 eV too wide in the two fluorides. So this gap may be too wide, and levels may lie nearer one edge or both than is given.", "The search can miss holes that are trapped on separate anions, and the hybrid was given a further start for them only where its notes say so, on one choice of atoms. So a state with several holes may lie lower than any here, by some tenths of an eV or more, which would move or add levels on the valence band's side."]}, "run_times": ["HSE06 single point, with a search for lower states, in our DFT code, 2 runs (64 atoms): 55 to 109 s each on 8 vCPUs (AMD EPYC).", "HSE06 relaxation, with a search for lower states, in our DFT code, 4 runs (64 atoms): 71 to 1,584 s each on 8 vCPUs (AMD EPYC, Intel Xeon).", "HSE06 band edges of the host in our DFT code (8 atoms): 6 s on 16 vCPUs (AMD EPYC).", "HSE06 relaxation of the host's own cell in our DFT code (8 atoms): 19 s on 8 vCPUs (AMD EPYC).", "HSE06 band edges of the host in our DFT code (8 atoms): 10 s on 8 vCPUs (AMD EPYC).", "DD-RSH-CAM single point, with a search for lower states, in our DFT code, 2 runs (64 atoms): 78 to 190 s each on 8 vCPUs (AMD EPYC).", "DD-RSH-CAM relaxation, with a search for lower states, in our DFT code, 5 runs (64 atoms): 182 to 3,602 s each on 8 vCPUs (AMD EPYC, Intel Xeon).", "DD-RSH-CAM band edges of the host in our DFT code (8 atoms): 11 s on 16 vCPUs (AMD EPYC).", "DD-RSH-CAM relaxation of the host's own cell in our DFT code (8 atoms): 32 s on 8 vCPUs (AMD EPYC).", "DD-RSH-CAM band edges of the host in our DFT code (8 atoms): 18 s on 8 vCPUs (AMD EPYC).", "HSE06 single point of a reference in our DFT code, 2 runs (1 to 2 atoms): 11 to 32 s each on 8 vCPUs (AMD EPYC).", "r²SCAN single point, with a search for lower states, in our DFT code, 3 runs (64 atoms): 21 to 36 s each on 8 vCPUs (AMD EPYC, Intel Xeon).", "r²SCAN single point of a reference in our DFT code, 2 runs (1 to 2 atoms): 3 to 7 s each on 8 vCPUs (AMD EPYC)."]}